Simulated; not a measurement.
{"formula": "MnRuGe", "space_group": "P-62m", "property": "electric field gradients and quadrupole couplings", "method": {"name": "r²SCAN", "program": "dft", "known_error": "In our tests on 74 crystals, none a known magnet or with a U, 83 quadrupole couplings lay typically 10% from the measured ones, but small ones can be far off, and in four salts with nearly degenerate d orbitals Fe's Mössbauer splittings were mostly 1.6 to 3 times too large."}, "notes": ["The gradients are for atoms at rest. Vzz is the tensor's principal value of largest size. A coupling is the size of eQVzz/h, for the isotope's tabulated quadrupole moment Q (Stone, IAEA, INDC(NDS)-0833, 2021). A site's number counts its element's sites in the structure's order.", "The gradients are those of the magnetic state, whose order, uneven filling of the orbitals or slight distortion can give a site a gradient or an asymmetry that the structure's symmetry forbids. Where it makes a site's atoms differ, the largest is given. An NQR line leaves out the hyperfine field of that order, which would split it.", "The remaining notes are on the crystal's structure and ground state.", "r²SCAN can give a metal moments that are too large, or that the real one lacks, and can choose the wrong order.", "r²SCAN's large moments on Mn made several metals' volumes over 5% too large in our tests."], "caution": "Some of these results are doubtful; see the notes after them.", "values": {"sites": {"Mn": {"Vzz_1e21_V_per_m2": -3.27, "asymmetry": 0.34, "Vzz_axis": "at right angles to c (towards a neighbouring Ge)", "isotope": "55Mn", "quadrupole_coupling_size_MHz": 26.1, "highest_NQR_line_MHz": 7.65}, "Ru": {"Vzz_1e21_V_per_m2": -3.59, "asymmetry": 0.12, "isotope": "101Ru", "quadrupole_coupling_size_MHz": 39.9, "highest_NQR_line_MHz": 11.9}, "Ge1": {"Vzz_1e21_V_per_m2": 0.35, "asymmetry": 0.0, "isotope": "73Ge", "quadrupole_coupling_size_MHz": 1.67, "highest_NQR_line_MHz": 0.278}, "Ge2": {"Vzz_1e21_V_per_m2": 13.0, "asymmetry": 0.0, "isotope": "73Ge", "quadrupole_coupling_size_MHz": 61.6, "highest_NQR_line_MHz": 10.3}}}, "structure": {"cell": {"a": 6.819, "c": 3.214}, "sites": [["Mn", "3f", 0.3929, 0, 0], ["Ru", "3g", 0.7297, 0, 0.5], ["Ge", "1a", 0, 0, 0], ["Ge", "2d", "1/3", "2/3", 0.5]], "relaxed_in": "r²SCAN", "starting_structure": "a calculated one from the Alexandria database"}, "ground_state": {"method": "r²SCAN", "program": "dft", "energy_above_hull_meV_per_atom": 0, "magnetic_order": "ferromagnetic"}, "notes_on_the_results": {"notes": ["By Löwdin's projections, Mn's d orbitals hold 5.56 electrons, and dxy + dx²−y² − (dxz + dyz)/2 − dz² is −0.06, with z along the axis of Vzz. These counts move charge from anions to cations, so they compare only between sites with like neighbours, and to about 0.03 electron. A positive imbalance makes Vzz more positive, but uneven p orbitals, which aren't counted, often outweigh it.", "At Ru, Ge1 and Ge2, a coarser mesh of k-points may change the gradient by up to a quarter, or by 0.04 × 10²¹ V/m² where it is small."]}, "run_times": {"this_property": ["r²SCAN single point with electric field gradients, 2 runs (9 atoms, spin-polarised): 56 s (2,000 k-points) and 98 s (3,600 k-points) on 16 vCPUs (AMD EPYC).", "r²SCAN single point (9 atoms, 1,024 k-points, spin-polarised): 2.5 min on 4 vCPUs (AMD EPYC).", "Together these used 51 vCPU-minutes."]}}